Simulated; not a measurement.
{"material": "amorphous SiO₂/largely crystalline HfO₂ with an oxide layer of 50% Cs and 50% Gd", "family": "dipole layers between amorphous silica and largely crystalline hafnia", "design": {"dopant": "Gd", "codopant": "Cs", "share": 50}, "added_cations_1e14_per_cm2": {"Cs": 3.63, "Gd": 3.63}, "method": "Learned potentials made this structure. NEP89 quenched the two films, and PET-MAD relaxed them, and then, with every mass set to 25 u, melted the middle of the stack at 5000 K, held it at 3200 K for 4.5 ps, cooled it to 1400 K in 9 ps and then to 100 K, and relaxed it. r²SCAN in VASP at 420 eV (PAW, Γ point, dipole correction) then relaxed it for up to 12 steps, towards 0.12 eV/Å. Atoms tagged 0 stayed where the potentials put them, and those tagged 2 moved as one body. A threshold shift is the vacuum step of a blank, which is the same stack with a layer of HfO₂, less this stack's. The learned potential is poor for open 4f shells, so it melted Y in place of Gd, and only the DFT relaxation tells the two apart. There Gd is trivalent, with its 4f electrons held in the core, so their levels are left out of the gap. Our DFT code has no PAW file of Eu, Gd or Yb with 4f in the core, so VASP calculated these cells. The undoped ones are our DFT code's.", "check_against_measurements": "This method missed its check: for six elements, differences between mean shifts were 0.32 V off, where 0.25 was allowed and predicting no change gives 0.44. That supports a large change's direction, and not its size. The other quantities are unchecked. No measured shift was compared for Cs. Measured with Gd alone, in other stacks: about −0.35 V from a cap of unknown dose, though +0.11 V without the gate's silicon overlayer (Caraveo-Frescas et al., Applied Physics Letters, 2012).", "limits": "There is no silicon channel, gate metal or fixed charge, and the layer was put at the interface by hand. The potentials have no explicit long-range electrostatics. PET-MAD's energies favour large dipoles more than r²SCAN's do, so it probably exaggerates differences between layers. The slab's free faces can set its gap. The melt's height is fixed by an assumed volume for each oxide, which the added thickness mostly repeats.", "note": "This is one small glass. Its step scatters from glass to glass by 0.6 to 1.2 V, depending on the layer, so only the mean of many is a prediction. A state's shares are of its weight inside VASP's PAW spheres, and another division would give other shares.", "zero_of_the_shifts": "The blank only adds HfO₂ to HfO₂, which should shift nothing, yet its vacuum step lies 0.26 ± 0.05 V from that of the stack with no layer, for an unknown cause. So the zero of these shifts is unsure by about that much, and those from the blank were mostly more negative than the measured ones.", "threshold_shift_of_all_cells_V": {"mean": -1.103, "standard_error": 0.09, "cells": 126, "mean_from_the_stack_with_no_layer": -0.842}, "r2SCAN": {"vacuum_step_hafnia_less_silica_eV": -1.66, "slab_gap_eV": 3.207, "highest_filled_state_shares": {"Si": 0.01, "O": 0.95, "Hf": 0.0, "Cs": 0.04, "Gd": 0.0}, "lowest_empty_state_shares": {"Si": 0.0, "O": 0.19, "Hf": 0.8, "Cs": 0.0, "Gd": 0.01}, "threshold_shift_V": 0.116, "largest_force_left_eV_per_angstrom": 0.252, "dopants": {"Cs": {"effective_coordination_number": 7.99, "oxygen_bond_angstrom": 3.161, "share_of_its_oxygens_on_Si": 0.78, "share_of_its_oxygens_on_Hf": 0.22}, "Gd": {"effective_coordination_number": 4.55, "oxygen_bond_angstrom": 2.231, "share_of_its_oxygens_on_Si": 0.44, "share_of_its_oxygens_on_Hf": 0.61}}, "Si_O_Si_bridges": 43, "oxygens_on_one_Si": 10, "O_O_bonds": 0}, "structure_from_the_learned_potentials": {"cell_angstrom": [10.5, 10.5, 30.0], "elements": "Si O Si Si Si O O O O Si O O Si O O O O O Si O O Si O O Si Si O Si O Si O O O O Si O O Si O Si O O O Si Si O Si Si Si O Si O O O Si O O O O O O O O Si O O O O O Si O O Hf O Hf O O O O O O Hf O O O Hf Hf O Hf O O Hf Hf Hf O O Hf O Hf O O Hf Hf Hf O Hf O O O Hf O O Hf Hf Hf O O O O O O Hf O O Hf O O O O O O O O O O Hf O O Hf Hf O O O O O O Cs Cs Gd Cs Gd Gd O O Gd O O Cs O O", "tags": "0000100111000100000111001101100111011011100001101100001110011011110010002212121222122121222221112111211221222211221221211221112222211111121111111111111111111111", "positions_angstrom": [[8.664, 9.329, 6.426], [10.185, 8.838, 6.365], [7.684, 6.596, 6.279], [7.259, 2.282, 8.705], [7.655, 7.81, 11.797], [2.057, 10.131, 6.347], [5.978, 1.662, 7.911], [0.425, 4.334, 15.429], [4.588, 7.081, 12.291], [2.809, 2.39, 9.272], [9.453, 3.037, 5.432], [3.985, 9.291, 7.822], [4.941, 5.082, 6.452], [1.135, 3.279, 13.069], [10.035, 4.465, 7.681], [1.264, 8.725, 8.411], [8.048, 9.364, 7.946], [1.68, 3.224, 8.478], [7.469, 8.053, 8.745], [4.002, 9.485, 13.203], [3.22, 7.483, 9.518], [10.394, 8.813, 11.994], [6.226, 5.941, 5.936], [8.746, 0.332, 5.816], [5.268, 4.345, 9.356], [5.542, 5.76, 12.173], [8.416, 2.32, 7.59], [8.89, 1.121, 11.304], [4.23, 3.12, 9.379], [5.539, 1.998, 6.365], [4.389, 0.881, 6.095], [10.244, 2.1, 11.158], [0.873, 8.116, 10.88], [7.905, 1.421, 9.95], [3.386, 0.126, 7.136], [1.708, 0.794, 12.695], [0.781, 5.794, 9.847], [2.026, 5.938, 6.3], [9.114, 7.833, 12.456], [4.893, 8.695, 12.163], [6.776, 3.73, 9.263], [6.88, 1.986, 5.442], [7.811, 8.13, 5.678], [4.512, 8.522, 9.123], [0.859, 4.606, 8.595], [8.055, 1.465, 12.589], [1.183, 2.064, 11.936], [1.22, 8.806, 6.789], [1.191, 3.101, 14.716], [5.114, 5.09, 10.756], [9.922, 4.499, 6.052], [8.8, 5.603, 5.657], [1.813, 5.718, 7.9], [5.887, 7.891, 8.605], [3.421, 3.415, 16.597], [2.326, 2.316, 10.793], [6.539, 8.824, 12.418], [4.932, 5.23, 8.056], [3.539, 5.602, 5.834], [9.616, 10.119, 11.36], [0.683, 8.888, 13.378], [0.9, 5.006, 5.536], [4.764, 9.227, 10.581], [1.55, 7.444, 9.556], [7.932, 8.115, 10.244], [7.067, 6.312, 11.949], [4.967, 3.49, 6.141], [1.839, 7.519, 6.046], [5.53, 4.731, 13.39], [8.409, 1.913, 6.018], [7.998, 6.759, 7.893], [3.024, 1.074, 8.38], [6.315, 5.232, 23.042], [7.426, 3.482, 22.752], [4.878, 0.168, 20.374], [10.148, 10.479, 22.554], [7.376, 3.348, 19.465], [7.757, 1.733, 24.566], [9.231, 1.173, 17.641], [4.948, 1.729, 24.518], [10.147, 3.475, 22.55], [3.65, 10.479, 24.141], [8.885, 6.631, 19.86], [2.178, 10.478, 22.749], [7.428, 10.484, 22.752], [10.433, 0.115, 20.451], [1.063, 1.729, 23.031], [7.395, 8.404, 17.627], [1.065, 8.729, 23.034], [2.506, 8.73, 24.563], [2.506, 1.732, 24.557], [8.903, 3.479, 24.139], [1.065, 5.228, 23.032], [7.485, 8.08, 19.492], [5.879, 6.88, 15.441], [2.706, 0.488, 16.416], [6.316, 8.733, 23.04], [8.558, 9.882, 19.802], [0.363, 6.904, 20.202], [7.99, 4.811, 16.342], [4.899, 10.482, 22.558], [5.465, 3.457, 20.43], [9.152, 3.773, 20.51], [8.902, 10.481, 24.141], [7.759, 5.23, 24.568], [0.664, 0.739, 17.004], [10.2, 1.73, 24.51], [4.949, 5.23, 24.516], [2.177, 6.979, 22.75], [6.312, 1.732, 23.041], [5.453, 9.855, 16.147], [3.969, 2.029, 20.042], [3.651, 6.978, 24.142], [3.648, 3.479, 24.141], [5.48, 7.987, 16.904], [10.146, 6.978, 22.55], [4.949, 8.729, 24.513], [9.113, 1.809, 20.564], [2.506, 5.229, 24.562], [6.284, 1.61, 20.994], [2.276, 2.971, 17.682], [8.905, 6.979, 24.142], [7.759, 8.735, 24.567], [2.705, 7.416, 19.802], [2.078, 8.591, 18.089], [0.584, 1.657, 15.174], [4.898, 6.98, 22.557], [10.201, 5.227, 24.507], [4.898, 3.479, 22.558], [2.178, 3.481, 22.745], [10.201, 8.724, 24.51], [10.21, 3.871, 18.929], [0.626, 7.047, 18.223], [6.144, 5.293, 20.993], [0.655, 8.76, 20.929], [7.873, 1.261, 19.044], [0.829, 5.093, 20.916], [7.427, 6.983, 22.757], [4.45, 6.621, 20.376], [4.468, 0.564, 17.246], [1.119, 1.701, 20.952], [5.993, 8.822, 20.828], [1.099, 10.406, 18.835], [6.047, 0.531, 18.704], [5.613, 7.082, 18.865], [3.759, 9.884, 18.878], [2.531, 6.41, 14.411], [8.907, 4.35, 12.978], [2.16, 10.086, 14.321], [5.16, 1.803, 12.318], [5.991, 4.801, 15.601], [9.842, 5.129, 17.128], [0.757, 9.393, 16.437], [4.033, 4.892, 16.636], [2.087, 3.332, 19.821], [3.848, 4.728, 20.019], [4.803, 2.482, 16.685], [8.284, 9.97, 14.874], [2.786, 3.157, 15.086], [3.418, 8.009, 16.846]]}, "structure_after_r2SCAN": {"cell_angstrom": [10.5, 10.5, 30.0], "elements": "Si O Si Si Si O O O O Si O O Si O O O O O Si O O Si O O Si Si O Si O Si O O O O Si O O Si O Si O O O Si Si O Si Si Si O Si O O O Si O O O O O O O O Si O O O O O Si O O Hf O Hf O O O O O O Hf O O O Hf Hf O Hf O O Hf Hf Hf O O Hf O Hf O O Hf Hf Hf O Hf O O O Hf O O Hf Hf Hf O O O O O O Hf O O Hf O O O O O O O O O O Hf O O Hf Hf O O O O O O Cs Cs Gd Cs Gd Gd O O Gd O O Cs O O", "tags": "0000100111000100000111001101100111011011100001101100001110011011110010002212121222122121222221112111211221222211221221211221112222211111121111111111111111111111", "positions_angstrom": [[8.664, 9.329, 6.426], [10.185, 8.838, 6.365], [7.684, 6.596, 6.279], [7.259, 2.282, 8.705], [7.732, 7.858, 11.784], [2.057, 10.131, 6.347], [5.978, 1.662, 7.911], [0.402, 5.114, 15.052], [4.672, 7.224, 12.138], [2.794, 2.375, 9.288], [9.453, 3.037, 5.432], [3.985, 9.291, 7.822], [4.941, 5.082, 6.452], [1.042, 3.675, 12.839], [10.035, 4.465, 7.681], [1.264, 8.725, 8.411], [8.048, 9.364, 7.946], [1.68, 3.224, 8.478], [7.469, 8.053, 8.745], [4.101, 9.637, 13.07], [3.23, 7.494, 9.533], [10.442, 8.881, 11.957], [6.226, 5.941, 5.936], [8.746, 0.332, 5.816], [5.261, 4.348, 9.358], [5.573, 5.876, 12.113], [8.416, 2.32, 7.59], [8.88, 1.137, 11.268], [4.2, 3.14, 9.429], [5.539, 1.998, 6.365], [4.389, 0.881, 6.095], [10.19, 2.17, 11.181], [0.905, 8.134, 10.874], [7.915, 1.412, 9.92], [3.386, 0.126, 7.136], [1.583, 1.164, 13.002], [0.783, 5.808, 9.838], [2.026, 5.938, 6.3], [9.18, 7.906, 12.461], [5.005, 8.829, 12.065], [6.764, 3.724, 9.26], [6.88, 1.986, 5.442], [7.811, 8.13, 5.678], [4.512, 8.522, 9.123], [0.859, 4.606, 8.595], [8.007, 1.434, 12.542], [1.123, 2.261, 11.968], [1.22, 8.806, 6.789], [1.071, 3.748, 14.487], [5.152, 5.136, 10.741], [9.922, 4.499, 6.052], [8.8, 5.603, 5.657], [1.813, 5.718, 7.9], [5.887, 7.891, 8.605], [3.312, 3.964, 16.335], [2.278, 2.237, 10.797], [6.637, 8.919, 12.349], [4.932, 5.23, 8.056], [3.539, 5.602, 5.834], [9.659, 10.167, 11.293], [0.752, 9.062, 13.314], [0.9, 5.006, 5.536], [4.818, 9.332, 10.5], [1.557, 7.442, 9.548], [7.996, 8.099, 10.222], [7.123, 6.37, 11.961], [4.967, 3.49, 6.141], [1.839, 7.519, 6.046], [5.462, 4.927, 13.387], [8.409, 1.913, 6.018], [7.998, 6.759, 7.893], [3.024, 1.074, 8.38], [6.332, 5.962, 22.637], [7.444, 4.212, 22.346], [4.892, 0.885, 19.972], [10.165, 11.21, 22.149], [7.396, 4.056, 19.13], [7.774, 2.463, 24.16], [9.589, 1.743, 17.879], [4.965, 2.459, 24.112], [10.164, 4.205, 22.145], [3.668, 11.209, 23.735], [8.887, 7.36, 19.474], [2.196, 11.208, 22.343], [7.445, 11.214, 22.347], [10.434, 0.852, 19.974], [1.08, 2.459, 22.626], [7.386, 9.064, 17.263], [1.082, 9.459, 22.628], [2.524, 9.46, 24.158], [2.523, 2.462, 24.152], [8.92, 4.209, 23.733], [1.082, 5.958, 22.627], [7.472, 8.774, 19.128], [5.838, 7.379, 15.206], [2.809, 1.184, 16.004], [6.333, 9.463, 22.635], [8.468, 10.538, 19.564], [0.346, 7.648, 19.858], [7.954, 5.289, 16.205], [4.916, 11.212, 22.152], [5.468, 4.184, 20.055], [9.141, 4.484, 20.178], [8.919, 11.212, 23.735], [7.776, 5.96, 24.163], [0.893, 1.516, 16.812], [10.218, 2.46, 24.105], [4.966, 5.961, 24.111], [2.194, 7.709, 22.345], [6.33, 2.462, 22.636], [5.521, 10.487, 15.72], [3.994, 2.734, 19.694], [3.668, 7.708, 23.737], [3.666, 4.209, 23.736], [5.461, 8.631, 16.535], [10.163, 7.708, 22.145], [4.966, 9.459, 24.108], [9.067, 2.538, 20.375], [2.523, 5.959, 24.157], [6.318, 2.303, 20.587], [2.168, 3.376, 17.377], [8.922, 7.71, 23.736], [7.776, 9.466, 24.162], [2.746, 8.127, 19.471], [2.121, 9.258, 17.77], [0.281, 2.513, 15.187], [4.915, 7.71, 22.152], [10.218, 5.958, 24.102], [4.915, 4.21, 22.153], [2.195, 4.211, 22.34], [10.218, 9.455, 24.104], [10.232, 4.565, 18.617], [0.657, 7.765, 17.897], [6.185, 6.012, 20.601], [0.634, 9.5, 20.541], [7.879, 1.962, 18.874], [0.858, 5.853, 20.547], [7.444, 7.713, 22.352], [4.475, 7.352, 20.026], [4.573, 1.192, 16.84], [1.1, 2.417, 20.558], [5.951, 9.508, 20.443], [1.351, 11.04, 18.584], [6.087, 1.287, 18.307], [5.585, 7.773, 18.472], [3.915, 10.513, 18.433], [2.596, 6.749, 13.997], [8.637, 4.213, 13.06], [2.33, 10.17, 14.318], [5.107, 1.943, 12.511], [5.919, 5.275, 15.556], [9.834, 5.849, 16.81], [0.875, 10.108, 16.239], [3.818, 5.454, 16.572], [2.073, 4.077, 19.502], [3.874, 5.451, 19.721], [4.768, 3.14, 16.358], [8.585, 10.187, 14.768], [2.674, 3.767, 14.837], [3.393, 8.75, 16.369]]}, "run_times": ["melt and quench of 2 cells with the learned potential PET-MAD, 64 runs (160 atoms): 2,176 to 5,678 s each on 4 vCPUs (AMD EPYC, Intel Xeon).", "r²SCAN relaxation in VASP, 126 runs (160 atoms): 1,190 to 7,216 s each on 16 vCPUs (AMD EPYC, Intel Xeon).", "HSE06 single point in VASP, 4 runs (160 atoms): 1,273 to 1,780 s each on 16 vCPUs (AMD EPYC, Intel Xeon)."]}